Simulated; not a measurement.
{"material": "amorphous SiO₂/largely crystalline HfO₂ with an oxide layer of 75% Ti and 25% Ga", "family": "dipole layers between amorphous silica and largely crystalline hafnia", "design": {"dopant": "Ga", "codopant": "Ti", "share": 75}, "added_cations_1e14_per_cm2": {"Ga": 1.81, "Ti": 5.44}, "method": "Learned potentials made this structure. NEP89 quenched the two films, and PET-MAD relaxed them, and then, with every mass set to 25 u, melted the middle of the stack at 5000 K, held it at 3200 K for 4.5 ps, cooled it to 1400 K in 9 ps and then to 100 K, and relaxed it. r²SCAN at 500 eV (PAW, Γ point, dipole correction) then relaxed it for up to 12 steps, towards 0.12 eV/Å. Atoms tagged 0 stayed where the potentials put them, and those tagged 2 moved as one body. The undoped stacks' and crystalline oxides' values were calculated beforehand in the DFT code, with the same PAW files. A threshold shift is the vacuum step of a blank, which is the same stack with a layer of HfO₂, less this stack's.", "check_against_measurements": "This method missed its check: for six elements, differences between mean shifts were 0.32 V off, where 0.25 was allowed and predicting no change gives 0.44. That supports a large change's direction, and not its size. The other quantities are unchecked. No measured shift was compared for Ga. Measured with Ti alone, in other stacks: about +0.25 V for 1 nm of its oxide (Maeng et al., Applied Physics Letters 96, 082905, 2010).", "limits": "There is no silicon channel, gate metal or fixed charge, and the layer was put at the interface by hand. The potentials have no explicit long-range electrostatics. PET-MAD's energies favour large dipoles more than r²SCAN's do, so it probably exaggerates differences between layers. The slab's free faces can set its gap. The melt's height is fixed by an assumed volume for each oxide, which the added thickness mostly repeats.", "note": "This is one small glass. Its step scatters from glass to glass by 0.6 to 1.2 V, depending on the layer, so only the mean of many is a prediction. A state's shares are as the DFT code divides it among the atoms, and another division would give other shares.", "zero_of_the_shifts": "The blank only adds HfO₂ to HfO₂, which should shift nothing, yet its vacuum step lies 0.26 ± 0.05 V from that of the stack with no layer, for an unknown cause. So the zero of these shifts is unsure by about that much, and those from the blank were mostly more negative than the measured ones.", "threshold_shift_of_all_cells_V": {"mean": 0.003, "standard_error": 0.065, "cells": 126, "mean_from_the_stack_with_no_layer": 0.259}, "r2SCAN": {"vacuum_step_hafnia_less_silica_eV": -1.19, "slab_gap_eV": 3.239, "highest_filled_state_shares": {"O": 0.96, "Si": 0.0, "Hf": 0.04, "Ti": 0.0, "Ga": 0.0}, "lowest_empty_state_shares": {"O": 0.19, "Si": 0.01, "Hf": 0.02, "Ti": 0.78, "Ga": 0.0}, "threshold_shift_V": -0.512, "largest_force_left_eV_per_angstrom": 0.106, "dopants": {"Ga": {"effective_coordination_number": 4.22, "oxygen_bond_angstrom": 1.862, "share_of_its_oxygens_on_Si": 0.62, "share_of_its_oxygens_on_Hf": 0.25}, "Ti": {"effective_coordination_number": 4.34, "oxygen_bond_angstrom": 1.87, "share_of_its_oxygens_on_Si": 0.24, "share_of_its_oxygens_on_Hf": 0.72}}, "Si_O_Si_bridges": 41, "oxygens_on_one_Si": 14, "O_O_bonds": 0}, "structure_from_the_learned_potentials": {"cell_angstrom": [10.5, 10.5, 29.0], "elements": "O O O O O Si Si Si Si O Si Si O O O O O O O O Si Si O O Si Si O O O O Si O O Si Si O O Si O O Si Si Si Si O Si O O O O O O Si Si O O O Si O O O O O Si O O O O O Si O O Hf O Hf Hf Hf Hf O O O O O O O O O O O Hf O O O O O O O O O O O O O O Hf Hf Hf O O O O O Hf Hf Hf O O O O O Hf Hf Hf Hf Hf Hf O Hf O Hf Hf O O O O O Hf Hf O O Hf O O O Ti O O O Ga O O O O O O Ti O Ti O O Ti Ga O O O Ti Ti", "tags": "01101001111001001110010101100011110000111111101110000111000000000011100122111121112121122122212112121221121221212121121212212222112211112122211211111111111111111111111", "positions_angstrom": [[1.5, 6.109, 8.738], [10.354, 7.202, 13.303], [9.106, 0.833, 12.389], [9.453, 1.032, 5.412], [7.64, 7.537, 14.966], [4.208, 8.184, 6.417], [9.647, 2.476, 6.206], [6.599, 8.015, 13.806], [0.848, 7.35, 11.962], [3.798, 9.646, 10.853], [7.05, 4.207, 9.655], [3.072, 6.487, 8.605], [7.533, 4.379, 8.108], [6.851, 7.341, 12.335], [8.498, 3.562, 5.793], [2.8, 2.696, 7.731], [2.396, 1.798, 10.06], [0.006, 2.714, 10.941], [6.582, 2.277, 12.68], [9.347, 2.106, 7.77], [7.524, 4.675, 6.521], [9.659, 4.11, 10.925], [7.769, 8.031, 7.85], [3.055, 4.298, 10.506], [6.704, 9.218, 7.88], [0.05, 6.598, 9.119], [4.58, 5.78, 12.128], [3.265, 4.152, 5.646], [8.193, 6.123, 6.137], [9.105, 8.671, 5.61], [2.834, 2.864, 11.222], [4.242, 2.288, 11.76], [9.15, 0.628, 9.897], [5.741, 2.138, 11.265], [9.963, 10.041, 5.923], [0.976, 9.902, 5.404], [5.645, 8.907, 6.695], [2.952, 1.328, 8.595], [6.085, 0.584, 10.928], [2.848, 0.516, 13.347], [6.201, 5.897, 11.962], [4.051, 6.57, 14.986], [10.102, 1.117, 11.113], [3.268, 5.731, 11.224], [9.872, 5.236, 9.733], [2.338, 2.895, 6.174], [2.094, 3.163, 12.627], [3.581, 6.812, 10.081], [6.613, 5.585, 10.405], [3.351, 7.867, 7.77], [0.69, 3.065, 6.042], [9.98, 10.101, 7.545], [4.397, 5.188, 6.284], [5.005, 10.22, 10.003], [5.884, 9.087, 9.275], [1.7, 8.545, 12.637], [5.934, 4.643, 6.081], [2.359, 10.478, 6.019], [3.961, 5.355, 7.853], [3.424, 9.337, 5.597], [2.252, 0.192, 7.651], [2.692, 1.472, 5.424], [4.458, 0.77, 8.859], [8.807, 7.499, 6.743], [10.143, 7.243, 7.606], [4.354, 6.725, 5.67], [0.164, 7.559, 10.484], [8.207, 3.534, 10.55], [5.893, 3.102, 9.967], [9.003, 0.622, 8.327], [7.481, 0.161, 7.897], [4.452, 5.352, 18.889], [3.914, 5.025, 23.168], [5.064, 3.274, 23.592], [8.09, 8.815, 19.484], [5.447, 3.708, 17.999], [6.959, 3.541, 14.522], [9.617, 1.244, 16.09], [10.314, 3.284, 23.596], [1.21, 10.293, 20.009], [9.092, 0.158, 19.441], [1.306, 3.24, 19.942], [2.622, 3.282, 23.543], [9.522, 8.184, 18.183], [5.385, 5.026, 21.779], [0.488, 1.399, 17.52], [0.733, 4.852, 14.764], [5.384, 8.527, 21.776], [10.311, 10.283, 23.591], [3.311, 8.761, 16.712], [7.869, 10.281, 23.542], [7.911, 8.531, 21.585], [5.385, 1.529, 21.774], [3.939, 10.473, 15.924], [2.62, 10.279, 23.539], [1.62, 5.356, 17.612], [0.722, 1.863, 14.838], [2.664, 1.534, 21.584], [9.092, 2.923, 19.541], [2.662, 8.533, 21.579], [8.189, 1.755, 17.358], [5.062, 10.278, 23.589], [5.059, 6.776, 23.591], [5.754, 3.66, 16.027], [5.704, 6.905, 18.292], [1.25, 10.284, 22.066], [0.187, 1.533, 19.408], [7.913, 5.03, 21.587], [10.31, 6.78, 23.592], [2.668, 7.452, 15.123], [7.868, 6.784, 23.542], [6.941, 5.199, 17.974], [6.503, 3.278, 22.067], [7.48, 1.47, 19.187], [1.253, 3.284, 22.068], [7.093, 8.352, 17.661], [6.947, 6.931, 19.94], [7.914, 1.533, 21.586], [6.652, 10.206, 19.9], [7.872, 3.281, 23.544], [2.508, 4.732, 19.262], [3.912, 8.527, 23.165], [9.162, 8.531, 23.17], [8.218, 4.754, 19.511], [6.499, 6.778, 22.067], [9.166, 5.03, 23.171], [2.618, 6.783, 23.535], [3.918, 1.527, 23.167], [1.609, 6.802, 19.849], [2.217, 3.612, 14.527], [6.501, 10.279, 22.066], [0.134, 8.533, 21.78], [5.076, 7.491, 14.117], [6.559, 3.3, 19.794], [9.748, 5.722, 18.856], [3.485, 3.092, 18.257], [9.166, 1.533, 23.171], [2.424, 8.754, 19.525], [0.136, 1.536, 21.78], [2.663, 5.028, 21.582], [1.248, 6.782, 22.064], [7.963, 1.689, 14.688], [3.095, 10.427, 18.268], [0.134, 5.032, 21.778], [0.444, 6.709, 17.891], [0.829, 0.15, 11.211], [6.754, 9.629, 13.621], [1.453, 9.602, 15.499], [2.389, 10.071, 11.871], [6.708, 4.873, 13.089], [9.134, 9.826, 15.84], [3.067, 2.256, 15.786], [1.664, 8.214, 17.73], [4.61, 6.968, 16.49], [9.676, 4.783, 12.401], [7.547, 0.723, 13.207], [5.553, 1.593, 17.993], [9.731, 5.451, 14.13], [10.237, 7.116, 15.952], [3.657, 5.056, 14.661], [2.258, 0.677, 14.954], [0.942, 8.034, 14.674], [1.86, 6.072, 11.96], [8.56, 4.498, 15.108], [4.201, 8.237, 18.659], [3.829, 1.322, 17.425], [8.652, 8.241, 16.44]]}, "structure_after_r2SCAN": {"cell_angstrom": [10.5, 10.5, 29.0], "elements": "O O O O O Si Si Si Si O Si Si O O O O O O O O Si Si O O Si Si O O O O Si O O Si Si O O Si O O Si Si Si Si O Si O O O O O O Si Si O O O Si O O O O O Si O O O O O Si O O Hf O Hf Hf Hf Hf O O O O O O O O O O O Hf O O O O O O O O O O O O O O Hf Hf Hf O O O O O Hf Hf Hf O O O O O Hf Hf Hf Hf Hf Hf O Hf O Hf Hf O O O O O Hf Hf O O Hf O O O Ti O O O Ga O O O O O O Ti O Ti O O Ti Ga O O O Ti Ti", "tags": "01101001111001001110010101100011110000111111101110000111000000000011100122111121112121122122212112121221121221212121121212212222112211112122211211111111111111111111111", "positions_angstrom": [[1.5, 6.109, 8.738], [10.286, 7.217, 13.232], [9.199, 0.73, 12.4], [9.453, 1.032, 5.412], [7.676, 7.44, 14.826], [4.208, 8.184, 6.417], [9.647, 2.476, 6.206], [6.618, 7.97, 13.704], [0.786, 7.361, 11.91], [3.76, 9.591, 10.797], [7.026, 4.168, 9.629], [3.072, 6.487, 8.605], [7.533, 4.379, 8.108], [6.836, 7.306, 12.228], [8.498, 3.562, 5.793], [2.8, 2.696, 7.731], [2.441, 1.807, 10.076], [-0.021, 2.686, 10.933], [6.663, 2.247, 12.589], [9.347, 2.106, 7.77], [7.524, 4.675, 6.521], [9.649, 4.095, 10.905], [7.769, 8.031, 7.85], [3.038, 4.323, 10.467], [6.704, 9.218, 7.88], [0.039, 6.576, 9.099], [4.541, 5.77, 12.12], [3.265, 4.152, 5.646], [8.193, 6.123, 6.137], [9.105, 8.671, 5.61], [2.863, 2.901, 11.213], [4.287, 2.392, 11.781], [9.056, 0.653, 9.902], [5.748, 2.11, 11.227], [9.963, 10.041, 5.923], [0.976, 9.902, 5.404], [5.645, 8.907, 6.695], [2.952, 1.328, 8.595], [6.022, 0.536, 10.939], [2.776, 0.573, 13.19], [6.156, 5.865, 11.899], [4.009, 6.59, 14.866], [10.093, 1.087, 11.067], [3.235, 5.748, 11.206], [9.89, 5.197, 9.701], [2.338, 2.895, 6.174], [2.076, 3.217, 12.582], [3.58, 6.829, 10.074], [6.514, 5.534, 10.34], [3.351, 7.867, 7.77], [0.69, 3.065, 6.042], [9.98, 10.101, 7.545], [4.397, 5.188, 6.284], [4.976, 10.183, 9.98], [5.878, 9.066, 9.264], [1.612, 8.582, 12.568], [5.934, 4.643, 6.081], [2.359, 10.478, 6.019], [3.961, 5.355, 7.853], [3.424, 9.337, 5.597], [2.252, 0.192, 7.651], [2.692, 1.472, 5.424], [4.458, 0.77, 8.859], [8.807, 7.499, 6.743], [10.143, 7.243, 7.606], [4.354, 6.725, 5.67], [0.102, 7.554, 10.439], [8.188, 3.546, 10.544], [5.914, 3.011, 9.888], [9.003, 0.622, 8.327], [7.481, 0.161, 7.897], [4.387, 5.364, 18.736], [3.838, 5.032, 23.001], [4.988, 3.281, 23.426], [8.025, 8.827, 19.335], [5.382, 3.721, 17.861], [6.956, 3.507, 14.432], [9.598, 1.215, 15.969], [10.238, 3.291, 23.43], [1.149, 10.305, 19.84], [9.026, 0.155, 19.288], [1.23, 3.249, 19.78], [2.546, 3.289, 23.377], [9.484, 8.186, 18.056], [5.309, 5.032, 21.612], [0.469, 1.402, 17.384], [0.667, 4.89, 14.711], [5.308, 8.534, 21.61], [10.235, 10.29, 23.425], [3.284, 8.789, 16.578], [7.793, 10.288, 23.376], [7.835, 8.538, 21.418], [5.309, 1.535, 21.607], [3.897, 10.494, 15.769], [2.544, 10.286, 23.373], [1.579, 5.34, 17.461], [0.682, 1.888, 14.72], [2.588, 1.541, 21.418], [9.013, 2.93, 19.398], [2.586, 8.539, 21.413], [8.168, 1.74, 17.221], [4.985, 10.284, 23.422], [4.983, 6.782, 23.425], [5.708, 3.636, 15.887], [5.646, 6.913, 18.15], [1.174, 10.29, 21.9], [0.112, 1.543, 19.259], [7.837, 5.036, 21.42], [10.234, 6.787, 23.426], [2.647, 7.506, 14.963], [7.792, 6.791, 23.376], [6.868, 5.203, 17.818], [6.427, 3.285, 21.9], [7.418, 1.474, 19.038], [1.177, 3.291, 21.902], [7.054, 8.349, 17.505], [6.889, 6.931, 19.784], [7.838, 1.54, 21.419], [6.58, 10.205, 19.732], [7.795, 3.288, 23.377], [2.456, 4.717, 19.107], [3.836, 8.534, 22.998], [9.086, 8.537, 23.004], [8.147, 4.763, 19.35], [6.423, 6.784, 21.901], [9.09, 5.037, 23.004], [2.542, 6.789, 23.369], [3.841, 1.534, 23.001], [1.515, 6.809, 19.682], [2.142, 3.648, 14.48], [6.425, 10.286, 21.9], [0.058, 8.539, 21.614], [5.089, 7.486, 14.034], [6.482, 3.307, 19.637], [9.673, 5.706, 18.676], [3.428, 3.088, 18.135], [9.09, 1.54, 23.005], [2.365, 8.772, 19.363], [0.06, 1.543, 21.614], [2.587, 5.034, 21.416], [1.172, 6.788, 21.897], [7.963, 1.658, 14.594], [3.05, 10.412, 18.1], [0.058, 5.038, 21.612], [0.417, 6.7, 17.776], [0.813, 0.102, 10.968], [6.78, 9.584, 13.555], [1.39, 9.646, 15.377], [2.33, 10.066, 11.752], [6.688, 4.844, 13.011], [9.091, 9.801, 15.714], [3.013, 2.274, 15.678], [1.634, 8.208, 17.568], [4.552, 6.993, 16.371], [9.656, 4.787, 12.368], [7.582, 0.669, 13.128], [5.502, 1.606, 17.839], [9.657, 5.485, 14.091], [10.223, 7.115, 15.849], [3.594, 5.075, 14.594], [2.207, 0.699, 14.813], [0.896, 8.062, 14.571], [1.825, 6.104, 11.92], [8.53, 4.469, 15.059], [4.152, 8.242, 18.534], [3.786, 1.329, 17.269], [8.624, 8.215, 16.325]]}, "run_times": ["melt and quench of 2 cells with the learned potential PET-MAD, 64 runs (167 atoms): 2,525 to 5,817 s each on 4 vCPUs (AMD EPYC, Intel Xeon).", "r²SCAN relaxation, 128 runs (167 atoms): 104 to 1,191 s each on 16 vCPUs (AMD EPYC, Intel Xeon).", "HSE06 single point, 4 runs (167 atoms): 773 to 1,158 s each on 16 vCPUs (Intel Xeon)."]}